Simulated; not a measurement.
{"formula": "Sc2W2C3", "space_group": "C2/m", "property": "optical response and colour of a metal", "method": {"name": "r²SCAN", "program": "dft", "known_error": "In our tests on 21 metals, its reflectance near 633 nm missed the measured one by 4 percentage points in the median, but by 19 to 28 in copper, TiN and AuAl₂, and in an earlier test by 38 in VN."}, "notes": ["The spectrum is that of independent particles, without local fields or spin–orbit coupling. The free electrons' damping isn't calculated, but taken as 0.1 eV. The transitions between bands are smeared by 0.1 eV, and their lifetimes, which would smooth peaks and dips, are left out.", "A reflectance is a flat surface's at normal incidence, and the colour is that of its mirror reflection in daylight. They and ε are means over polarisations. The film is free-standing and has that mean ε, and the sunlight is AM1.5G. The sphere is far smaller than the wavelength, and a value for a range is a mean over photon energy. The dip is the lowest clear local minimum from 390 to 750 nm, and its place is only rough.", "The lowest plasmon is taken as the first energy at which ε₁ rises through zero with an ε₂ under 2, or under 5 if that zero is sharp. The strongest peak of energy loss can lie far higher. Over 8 eV ε₁ often grazes zero, so the plasmon can be many eV wide, and another zero could have counted. Its energy hasn't been tested against measurement."], "structure": {"cell": {"a": 10.975, "b": 3.182, "c": 5.456, "beta": 108.1}, "sites": [["Sc", "4i", 0.3839, 0, 0.1587], ["W", "4i", 0.1482, 0, 0.3346], ["C", "2a", 0, 0, 0], ["C", "4i", 0.2471, 0, 0.7443]], "relaxed_in": "r²SCAN", "starting_structure": "a calculated one from the Open Quantum Materials Database"}, "values": {"unscreened_plasma_energy_of_free_electrons_eV": 3.58, "least_unscreened_plasma_energy_over_polarisations_eV": 2.63, "polarisation_of_plasmon_and_onset": "in the direction in which the crystal conducts best", "lowest_plasmon_eV": 21.07, "interband_onset_eV": null, "reflectance_percent": {"450 nm": 40, "550 nm": 46, "633 nm": 48, "650 nm": 48}, "permittivity_at_633_nm": {"ε1": 1.3, "ε2": 15}, "dip_in_reflectance": {"wavelength_nm": 410, "reflectance_percent": 38}, "interband_ε2": {"0.5 eV": 36, "0.75 eV": 42, "1 eV": 37, "1.25 eV": 25, "1.5 eV": 20, "2 eV": 15, "3 eV": 11, "5 eV": 8.7}, "colour_CIELAB": {"L*": 73, "a*": 0, "b*": 6, "C*": 6}, "sunlight_absorbed_by_an_opaque_piece_percent": 48, "daylight_through_a_10_nm_film_percent": 32, "width_of_hyperbolic_range_eV": 0.0, "absorption_of_a_small_sphere_in_water_um2_per_um3": {"400 to 700 nm": 16, "700 to 1350 nm": 6.0}, "mean_interband_ε2_from_800_to_2500_nm": 33}, "ground_state": {"method": "r²SCAN", "program": "dft", "energy_above_hull_meV_per_atom": 0, "magnetic_order": "none"}, "notes_on_the_results": {"notes": ["The free electrons' plasma energy is 3.58 eV (4.2 at 49° from a, 3.8 along b and 2.6 at 31° from c). The plasmon is given for light polarised in the direction in which the crystal conducts best. That polarisation's ε₁ first rises through zero at 0.52 eV, but with an ε₂ of 57 that is too damped to count as a plasmon. The lowest zero that is sharp, or has little loss, is the plasmon at 21.07 eV.", "Up to 8 eV, the mean ε₂ of the transitions between bands has local peaks of 42 at 0.8 eV and 13 at 3.6 eV. For light polarised in the direction in which the crystal conducts best, the ε₂ of the transitions between bands is already over 1 at 0.3 eV, the lowest energy that is looked at, so no onset is given. A clear window, in which it stays under 1 just above the plasmon, is looked for only where the plasmon lies under 5 eV.", "At 633 nm, by axis, ε is −3.0 + 19i at 51° from c, 1.0 + 15i at 33° from a and 5.9 + 12i along b. Depending on the polarisation, the reflectance runs from 40 to 56%, a contrast of 16 points.", "The absorption of a small sphere of it in water has no strong, clear peak between 0.5 and 5 eV, but rises to 47 μm² per μm³ by 5 eV. The sphere's plasmon needs ε₁ near −3.5 and a small ε₂.", "From 0.43 eV to 2.62 eV, ε₁ is negative for one polarisation and positive for another, and that is the widest of several such stretches. But to count as hyperbolic it has to be larger in size than ε₂ in both, and no such range is 0.05 eV wide. Within that stretch it comes nearest at 1.03 eV, where ε is −17 + 55i at 33° from a and 9.3 + 30i at 15° from c."]}, "run_times": {"this_property": ["r²SCAN single point with independent-particle optics (7 atoms, 768 k-points, 50 empty bands, k·p interpolation between the k-points): 19 min on 4 vCPUs (AMD EPYC)."]}}